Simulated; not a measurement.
{"formula": "KTlO2", "space_group": "R-3m", "property": "point defect", "of": {"defect": "interstitial Tl"}, "method": {"name": "HSE06 supercell at one k-point, with the atoms held where r²SCAN left them after a search in PBEsol, and corrected for its size", "program": "VASP 6.6.1, with our DFT code for the band gap and the permittivities, and pydefect 0.10.1 for the correction"}, "notes": ["Charges from +3 to +1 were calculated, in a supercell of 64 atoms whose images lie 10.0 Å apart. There, at one mean-value k-point, away from Γ, VASP relaxed eight defect structures with PBEsol, and then, with r²SCAN, the best at each charge that the defect held. A relaxation stops, often at its first step in the second functional, once it is predicted to gain under 4 meV more in the first or 8 meV in the second, and that gain is counted. One that runs out of steps may have up to 50 meV left. The size correction (after Kumagai and Oba) uses a static permittivity of 7.9 to 15.1 by axis.", "Only its likeliest places were calculated, so a lower one may have been missed. Only the nearest neighbours are listed, so longer bonds may be left out.", "The remaining notes are on the crystal's structure and ground state.", "The gap in r²SCAN is typically 20 to 30% too narrow, by our tests."], "caution": "Some of these results are doubtful; see the notes after them.", "values": {"host_band_gap_eV": 2.08, "stable_charges": null, "transition_levels": [{"charges": "+3/+1", "above_valence_band_eV": 1.54, "below_conduction_band_eV": 0.54}, {"charges": "+1/0", "above_valence_band_eV": null, "below_conduction_band_eV": null}]}, "structure": {"cell": {"a": 3.449, "c": 18.302}, "sites": [["K", "3a", 0, 0, 0], ["Tl", "3b", 0, 0, 0.5], ["O", "6c", 0, 0, 0.232]], "relaxed_in": "r²SCAN", "starting_structure": "a calculated one from the Materials Project"}, "ground_state": {"method": "r²SCAN", "program": "our DFT code", "energy_above_hull_meV_per_atom": 0, "magnetic_order": "none"}, "notes_on_the_results": {"notes": ["VASP then ran HSE06 on three of the defect's structures and on the perfect cell, with the atoms held. Those are the states that were stable in r²SCAN or might become so, and the hybrid hasn't tested any other charge. The valence-band top is the perfect cell's highest level, moved by r²SCAN's step from its k-point to the true top, and the gap of 2.1 eV is HSE06's by our DFT code. These values leave out spin–orbit coupling, which narrows the ground state's gap by 0.05 eV.", "The study in r²SCAN has these doubts. No charge more negative than +1 was calculated. The defect may rearrange again to take more carriers, so which of those are stable isn't known. The hybrid ran only on its structures, so a level beside a charge of 0 isn't settled here either.", "As the Fermi level rises through the gap, the defect's charge seems to go from +3 to +1, then 0. (+3/+1) lies 1.54 eV above the valence-band top and 0.54 eV below the conduction-band bottom. It takes more than one electron at once (negative U), and there the charge +2 lies 0.11 eV higher. (+1/0) is shallow: no supercell had that charge, and a hydrogen-like model with a calculated band mass of 0.32 free-electron masses binds it by roughly 0.03 eV. No negative state was found to be stable in the gap.", "Counting from the valence-band top, the study from r²SCAN's energies, in the same gap, has (+3/+1) at 1.49 eV; (+1/0) shallow, about 0.03 eV from the conduction-band bottom by a hydrogen-like model. Not all of that study's levels are settled.", "At a charge of +3, it has 4 O at 2.12 to 2.18 Å, and 3 K atoms have moved 0.7 Å away from it. At a charge of +1, it has 4 O at 2.37 to 2.49 Å, 3 K at 2.83 Å and 1 Tl at 2.86 Å, and 3 K atoms have moved 0.7 to 0.8 Å away from it.", "No run was made at a charge of 0, so a deeper state there isn't ruled out. No run was made at a negative charge, since the search stops where PBEsol shows no level of the defect's own for more electrons, so such a state isn't ruled out."], "on_the_method": {"known_error": "This sort of defect wasn't checked systematically, but donors' levels deeper than 0.1 eV were 0.3 eV from measured ones on average, and anion vacancies' 0.5 eV."}}, "run_times": {"this_property": ["Our DFT code, r²SCAN single point (4 atoms, 196 k-points): 5 s on 4 vCPUs (AMD EPYC).", "Our DFT code, HSE06 single point (4 atoms, 256 k-points): 10 s on 16 vCPUs (AMD EPYC).", "Our DFT code, r²SCAN single point with band energies (4 atoms, 432 k-points, bands at 4 k-points): 5 s on 4 vCPUs (AMD EPYC).", "Our DFT code, r²SCAN DFPT Γ-point phonons, permittivity and Born charges with their ground state (4 atoms, 432 k-points, further k-points of its own for the field's response): 13 s on 16 vCPUs (AMD EPYC).", "pydefect, finite-size charge corrections, 16 runs: 2 s each on 4 vCPUs, summing to 32 s.", "Its runs, timed or not, include those on the perfect crystal, and the semilocal search for the defect's structures."]}}